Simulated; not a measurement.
{"formula": "Zr3O", "space_group": "R-3c", "property": "pair of antisites", "of": {"defect": "O and Zr on each other's sites", "ends_as": "another defect, in which an exchanged atom lies far from the site that it was given", "charge": 0}, "method": {"name": "r²SCAN supercell, relaxed in a fixed cell", "program": "dft", "known_error": "It wasn't checked against measurement; in seven tests a larger cell changed it by up to 0.34 eV, and may change it by more where the two atoms aren't neighbours or leave their sites."}, "notes": ["Two nearby atoms of unlike elements, from among O and Zr, were exchanged in a supercell of 48 atoms that repeats every 10.1 Å, and all atoms were relaxed in the fixed cell."], "caution": "Some of these results are doubtful; see the notes after them.", "values": {"energy_to_exchange_two_nearby_atoms_eV": 6.76}, "structure": {"cell": {"a": 5.656, "c": 15.581}, "sites": [["Zr", "18e", 0.3419, 0, 0.25], ["O", "6b", 0, 0, 0]], "relaxed_in": "r²SCAN", "starting_structure": "a measured one from the Crystallography Open Database"}, "ground_state": {"method": "r²SCAN", "program": "dft", "energy_above_hull_meV_per_atom": 0, "magnetic_order": "none"}, "notes_on_the_results": {"notes": ["The cheapest pair that stays exchanged is O–Zr (4.35 Å), whose exchange takes 6.76 eV.", "The exchanged Zr ends 1.2 Å and the exchanged O ends 2.4 Å from the site that it was given, so the energy is that of what the swap turns into, and not of a plain pair of antisites. The distances that shorten by 0.4 Å or more, to under 3.6 Å, are 3 Zr–Zr from 3.35 to 2.89 Å, 2 Zr–Zr from 4.35 to 3.22 Å, 1 O–Zr from 4.60 to 2.22 Å, 2 O–Zr from 3.35 to 2.24 Å, 2 O–Zr from 3.22 to 2.23 Å, 1 Zr–Zr from 4.35 to 3.34 Å and 6 more, which may include new bonds. Besides, 1 O and 2 Zr move by 0.6 to 2.4 Å.", "A learned potential (PET-OMat) gave DFT its first guess, and found no other low minimum by pushing the atoms around this pair, leaving aside any in which it goes back. O–Zr (2.27 Å) doesn't count, since on relaxing one of the two atoms goes back to its own site. A further pair was relaxed only with that potential, which can't rule out O–Zr (4.01 Å). The relaxation kept any symmetry that the pair has, which may be all that stops its atoms from going back."]}, "run_times": {"this_property": ["The learned potential PET-OMat, relaxations of a supercell with an antisite pair, 2 runs (48 atoms): 18 s (1 defect position) and 57 s (2 defect positions) on 16 vCPUs (AMD EPYC).", "r²SCAN relaxation in a fixed cell, 3 runs (48 atoms, 3×3×3 k-mesh): from 8.4 min (5 steps) to 20 min (20 steps) on 16 vCPUs, summing to 40 min.", "r²SCAN single point, 6 runs: from 46 s (8 atoms, 1,080 k-points) to 12 min (48 atoms, 180 k-points) on 16 vCPUs, summing to 35 min.", "r²SCAN single point (8 atoms, 162 k-points): 7 s on 4 vCPUs (AMD EPYC).", "Together these used 20 vCPU-hours.", "Its runs, timed or not, include those on the perfect crystal."]}}